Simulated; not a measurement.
{"formula": "CsLaFeS3", "space_group": "P2_1/m", "property": "band gap", "method": {"name": "HSE06, without phonons or spin–orbit coupling", "program": "dft", "known_error": "In our tests on 44 magnetic insulators of 3d metals, HSE06 missed the measured gap, mostly an edge of absorption, by 0.7 eV on average, and was usually too wide."}, "notes": ["Whether the gap is direct is judged in the zone of the magnetic cell, which is twice as large as the crystal's primitive cell and folds its bands.", "HSE06 can open a false gap in a magnetic chalcogenide, pnictide or intermetallic compound of V, Cr, Fe, Co or Ni that is really a metal, or make a real gap far too wide: in one of our tests three times the measured one.", "The remaining notes are on the crystal's structure and ground state.", "r²SCAN's large moments can open a gap in a chalcogenide or pnictide of Fe, Co or Ni that is really a metal, as FeSe is, though a real gap may also be over twice as wide.", "r²SCAN+rVV10 can choose the wrong magnetic order, or give one to a crystal that really has none.", "r²SCAN puts the magnetic metals Cr, Fe and Co too low in energy beside many of their compounds, so this crystal's energy above the hull may be too high."], "caution": "The crystal's structure or ground state is in some doubt; see the notes after the results.", "structure": {"cell": {"a": 9.642, "b": 4.123, "c": 9.612, "beta": 107.36}, "sites": [["Cs", "2e", 0.1933, 0.25, 0.2262], ["La", "2e", 0.6627, 0.25, 0.155], ["Fe", "2e", 0.0733, 0.25, 0.5897], ["S", "2e", 0.1252, 0.25, 0.8385], ["S", "2e", 0.5416, 0.25, 0.8458], ["S", "2e", 0.8305, 0.25, 0.4709]], "relaxed_in": "r²SCAN+rVV10", "starting_structure": "a calculated one from the Open Quantum Materials Database"}, "values": {"band_gap_eV": 2.37, "gap_type": "direct", "least_direct_gap_eV": 2.37}, "ground_state": {"method": "r²SCAN+rVV10", "program": "dft", "energy_above_hull_meV_per_atom": 68, "band_gap_eV": 0.35, "magnetic_order": "antiferromagnetic"}, "notes_on_the_results": {"notes": ["HSE06 was started in more than one way, since it can stay in whichever state of an open shell it begins with.", "The run that is given began from a filling of the orbitals that a search in PBEsol+U had found, with a U on the d or f orbitals in its semilocal first stage alone.", "It ends 2.8 meV per atom below the state that HSE06 reaches from r²SCAN+rVV10's moments alone, on the same structure.", "Its orbitals have less symmetry than the structure, which wasn't relaxed in that state.", "A distortion would probably widen the gap, and an edge may lie at only some of the k-points that the structure makes equivalent.", "The remaining notes are on the crystal's structure and ground state.", "In its magnetic order, a distortion shifts atoms by up to 0.07 Å, which is averaged out in the structure that is given."]}, "run_times": {"this_property": ["HSE06 single point with band energies (24 atoms, 12 k-points, bands at 6 k-points, spin-polarised): 69 s on 32 vCPUs (Intel Xeon).", "PBEsol+U single point (24 atoms, 4 k-points, spin-polarised): 43 s on 4 vCPUs (Intel Xeon).", "PBEsol+U single point (24 atoms, 4 k-points, spin-polarised): 8 s on 16 vCPUs (Intel Xeon).", "PBEsol+U search for the lowest filling of the orbitals (24 atoms, 4 k-points, spin-polarised, light settings): 7.6 min on 4 vCPUs (Intel Xeon).", "HSE06 single point with band energies (24 atoms, 12 k-points, bands at 6 k-points, spin-polarised): 19 min on 32 vCPUs (Intel Xeon).", "Together these used 11 vCPU-hours."]}}